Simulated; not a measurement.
{"formula": "Cu(O2)F", "space_group": "C222_1", "property": "optical response and colour of a metal", "method": {"name": "r²SCAN+rVV10", "program": "dft", "known_error": "In our tests on 21 metals, its reflectance near 633 nm missed the measured one by 4 percentage points in the median, but by 19 to 28 in copper, TiN and AuAl₂, and in an earlier test by 38 in VN."}, "notes": ["The spectrum is that of independent particles, without local fields or spin–orbit coupling. The free electrons' damping isn't calculated, but taken as 0.1 eV. The transitions between bands are smeared by 0.1 eV, and their lifetimes, which would smooth peaks and dips, are left out.", "The remaining notes are on the crystal's structure and ground state.", "r²SCAN+rVV10 puts Cu's and Ag's filled d levels too high, so such a compound's gap is typically 0.8 to 1.5 eV too narrow, and can close."], "caution": "Some of these results are doubtful; see the notes after them.", "structure": {"cell": {"a": 6.263, "b": 5.737, "c": 4.546}, "sites": [["Cu", "4a", 0.2145, 0, 0], ["O", "8c", 0.1026, 0.3639, 0.7719], ["F", "4b", 0, 0.1224, 0.25]], "relaxed_in": "r²SCAN+rVV10", "starting_structure": "a calculated one from the Alexandria database"}, "values": {"unscreened_plasma_energy_of_free_electrons_eV": null, "polarisation_of_plasmon_and_onset": "none, as they are those of the mean ε", "lowest_plasmon_eV": null, "interband_onset_eV": null, "reflectance_percent": {"450 nm": 59, "550 nm": 55, "633 nm": 52, "650 nm": 51}, "permittivity_at_633_nm": {"ε1": -2.8, "ε2": 15}, "dip_in_reflectance": {"wavelength_nm": 690, "reflectance_percent": 49}, "interband_ε2": {"0.5 eV": 6.3, "0.75 eV": 13, "1 eV": 21, "1.25 eV": 22, "1.5 eV": 20, "2 eV": 15, "3 eV": 1.8, "5 eV": 0.27}, "plasmonic_quality_−ε1/ε2_at_633_nm": 0.18, "colour_CIELAB": {"L*": 79, "a*": 0, "b*": -4, "C*": 4}, "sunlight_absorbed_by_an_opaque_piece_percent": 48, "daylight_through_a_10_nm_film_percent": 46, "width_of_hyperbolic_range_eV": 0.14, "absorption_of_a_small_sphere_in_water_um2_per_um3": {"400 to 700 nm": 43, "700 to 1350 nm": 8.5}, "mean_interband_ε2_from_800_to_2500_nm": 17}, "ground_state": {"method": "r²SCAN+rVV10", "program": "dft", "energy_above_hull_meV_per_atom": 129, "magnetic_order": "none"}, "notes_on_the_results": {"notes": ["A reflectance is a flat surface's at normal incidence, and the colour is that of its mirror reflection in daylight. They and ε are means over polarisations. The film is free-standing, and the sunlight is AM1.5G. The sphere is far smaller than the wavelength, and a value for a range is a mean over photon energy. The dip is the lowest clear local minimum from 390 to 750 nm, and its place is only rough.", "The crystal is so anisotropic that the film is calculated from the whole tensor of ε, and not from its mean. The film's value is the daylight that passes through flat grains which are much wider than the wavelength, averaged over all their orientations, for unpolarised light that falls face on. A single crystal 10 nm thick would pass 34 to 59%, depending on its orientation. A film whose grains are far smaller than its thickness would pass 42%, by Bruggeman's effective medium. We haven't tested either model of the grains against a measured film, and grains of a size between them can give a value outside both.", "In this method it is a semimetal, whose few free carriers depend on how the Fermi level is smeared. Their plasma energy comes out about 1.1 eV (1.0 along a, 1.2 along b and 1.1 along c), which is too rough to count as a value, and the plasmon gets none either.", "Up to 8 eV, the mean ε₂ of the transitions between bands has local peaks of 23 at 1.3 eV and 1.3 at 7.6 eV. It is already over 1 at 0.3 eV, the lowest energy that is looked at, so no onset is given. But it falls under 1 higher up. Counting only energies below 5 eV, it stays there longest from 3.72 eV, and that stretch ends at 7.35 eV.", "At 633 nm, by axis, ε is 2.7 + 31i along a, 0.13 + 3.9i along b and −11 + 12i along c. Depending on the polarisation, it reflects 59% along a, 27% along b and 69% along c, a contrast of 42 points.", "Between 0.5 and 5 eV, a small sphere of it in water absorbs with its most prominent peak at 3.64 eV, where its cross-section for each volume is 138 μm² per μm³ and ε is −3.1 + 1.0i for the polarisation that absorbs most. The sphere's plasmon needs ε₁ near −3.5 and a small ε₂.", "From 4.30 eV to 4.44 eV the crystal is hyperbolic: ε₁ is negative for one polarisation and positive for another, and in both larger in size than ε₂. The loss matters least at 4.39 eV, where ε is −0.35 + 0.14i along a, 0.61 + 0.24i along b and 0.44 + 0.20i along c. Its lower end is set by the positive ε₁, and just beyond it ε is 0.21 + 0.22i along c. Its upper end is set by the negative ε₁, and just beyond it ε is −0.16 + 0.16i along a.", "r²SCAN+rVV10 puts the filled d bands of Cu too high, so any transitions from them begin too low, in a true metal by some tenths of an eV. Correlation, which makes the electrons of a narrow d band heavier, is left out, so the real plasma energies are probably lower.", "The remaining notes are on the crystal's structure and ground state.", "The crystal's relaxation moved far from the starting structure.", "The crystal's strongest bonds, judged by their lengths, formed layers before its relaxation, and now form a three-dimensional network.", "Another structure of this formula, one from the Materials Project in space group Pmn2_1, lies 8 meV per atom below the crystal."]}, "run_times": {"this_property": ["r²SCAN+rVV10 single point with independent-particle optics (8 atoms, 700 k-points, 175-point k-mesh for the optics, 68 bands, k·p interpolation between the k-points): 38 s on 4 vCPUs (AMD EPYC)."]}}